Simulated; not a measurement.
{"formula": "Na2Ti3O7", "space_group": "P2_1/m", "property": "the optical frequencies, with the atoms that move in each", "method": {"name": "lattice dynamics at Γ, starting from the crystal as relaxed in HSE06", "program": "our DFT code", "run_in": "HSE06", "as_run": ["Our DFT code calculated the vibrations at Γ by perturbation theory in HSE06, for the relaxed crystal. The force constants come from a coarser k-mesh than usual, and are corrected by the change that r²SCAN shows between the two."], "in_general": "The harmonic frequencies at the zone centre of the primitive cell are calculated in the ground state's own method and magnetic order, for a metal or an insulator. They leave out the longitudinal shift, anharmonicity and the rest of the zone, so they can't show that a crystal is stable. Against 15 or more crystals' measurements, r²SCAN's and HSE06's highest frequency was typically 2 or 3% off, more if soft. Our DFT code gives the force constants, or VASP the forces on displaced atoms, from which our own scripts take them. The scripts impose the crystal's symmetry and the acoustic sum rule, and find the modes."}, "notes": ["Our DFT code calculated the vibrations at Γ by perturbation theory in HSE06, for the relaxed crystal. The force constants come from a coarser k-mesh than usual, and are corrected by the change that r²SCAN shows between the two."], "values": {"lowest_optical_vibration_at_Γ_in_cm⁻¹": 64, "highest_vibration_at_Γ_without_the_longitudinal_shift_in_cm⁻¹": 934}, "structure": {"cell": {"a": 8.57, "b": 3.776, "c": 9.128, "beta": 101.66}, "sites": [["Na", "2e", -0.001, 0.25, 0.1573], ["Na", "2e", 0.1791, 0.25, 0.5886], ["Ti", "2e", 0.5319, 0.25, 0.28], ["Ti", "2e", 0.6461, 0.25, 0.9841], ["Ti", "2e", 0.7476, 0.25, 0.6752], ["O", "2e", 0.3065, 0.25, 0.3184], ["O", "2e", 0.4162, 0.25, 0.0444], ["O", "2e", 0.515, 0.25, 0.7533], ["O", "2e", 0.6509, 0.25, 0.4607], ["O", "2e", 0.7173, 0.25, 0.1857], ["O", "2e", 0.8224, 0.25, 0.9077], ["O", "2e", 0.9412, 0.25, 0.654]], "relaxed_in": "HSE06", "starting_structure": "a measured one from the Crystallography Open Database"}, "notes_on_the_results": {"notes": ["Optical vibrations at Γ in cm⁻¹, each with the element that has the largest share of its kinetic energy: 64 (87% Na), 67 (91% Na), 101 (45% Na), 111 (58% Ti), 113 (90% Na), 113 (80% Na), 117 (63% Na), 118 (79% Na), 137 (70% Na), 150 (41% O), 151 (64% Na), 154 (52% O), 155 (51% O), 172 (37% Na), 177 (73% Ti), 190 (71% Na), 196 (48% Na), 198 (62% Ti), 199 (67% Ti), 214 (61% Na), 222 (80% O), 225 (85% O), 226 (37% O), 228 (43% Na), 233 (61% O), 257 (38% O), 261 (66% O), 262 (61% O), 264 (71% O), 283 (70% O), 283 (43% O), 284 (54% Ti), 288 (57% O), 289 (85% O), 296 (70% O), 298 (71% O), 307 (67% O), 311 (54% O), 317 (54% O), 320 (80% O), 333 (73% O), 340 (56% O), 355 (86% O), 387 (85% O), 387 (86% O), 401 (93% O), 410 (68% O), 435 (88% O), 450 (90% O), 468 (89% O), 470 (96% O), 490 (89% O), 496 (84% O), 508 (85% O), 513 (94% O), 556 (75% O), 575 (76% O), 577 (97% O), 585 (71% O), 622 (98% O), 649 (99% O), 677 (66% O), 698 (68% O), 736 (90% O), 760 (89% O), 834 (78% O), 862 (80% O), 911 (76% O), 934 (82% O). In a polar crystal these are the transverse frequencies.", "Each element's frequency in cm⁻¹, if one of its atoms moved in every primitive cell, all in step, with the other atoms held, as a root mean square over sites and directions: Na 165, Ti 361 and O 474. That leaves out the forces between an atom and its own copies, the nearest 3.8 Å away, so an atom that moved alone could be far faster. The root mean square of all the frequencies at Γ, with the three acoustic ones as zero, is 410 cm⁻¹."]}, "run_times": {"this_calculation": ["Our DFT code, HSE06 DFPT Γ-point phonons with their ground state (24 atoms, 18 k-points): 67 min on 16 vCPUs (Intel Xeon).", "Our DFT code, r²SCAN DFPT Γ-point phonons with their ground state, 2 runs (24 atoms): 5.1 min (18 k-points) and 10 min (36 k-points) on 16 vCPUs (AMD EPYC).", "Together these used 22 vCPU-hours."]}}